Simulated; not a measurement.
{"formula": "Ca2PtSnO6", "space_group": "P2_1/c", "property": "point defect", "of": {"defect": "Sn vacancy"}, "method": {"name": "r²SCAN supercell at one k-point, searched from several starting structures in PBEsol, corrected for its size, and set against HSE06's band edges", "program": "VASP 6.6.1, with our DFT code for the band edges and the permittivity, and pydefect 0.10.1 for the correction"}, "notes": ["Charges from +2 to −4 were calculated, in a supercell of 80 atoms whose images lie 10.9 Å apart. There, at one mean-value k-point, away from Γ, VASP relaxed 52 defect structures with PBEsol, and then, with r²SCAN, the best at each charge that the defect held. A relaxation stops, often at its first step in the second functional, once it is predicted to gain under 4 meV more in the first or 8 meV in the second, and that gain is counted. One that runs out of steps may have up to 50 meV left. The size correction (after Kumagai and Oba) uses a static permittivity of 12.8 to 15.7 by axis.", "At a charge of −2 or above, the vacancy's holes can bond the anions around it in many ways. So further starting structures brought those anions together, or moved one towards the empty site. The most promising new structures, if any, were also relaxed in r²SCAN, and count where it finds them clearly lower. A still lower one isn't ruled out. This method has missed carriers that trap themselves on low-spin Co in its oxides, so it may miss one on Pt here, and a level near a band edge may in truth be deeper.", "The remaining notes are on the crystal's structure and ground state.", "In our tests on compounds of Rh, Ir, Pd, Pt or Au with oxygen or a halogen, the gap in r²SCAN was typically 30 to 50% narrower than HSE06's, which may itself be too wide."], "caution": "Some of these results are doubtful; see the notes after them.", "values": {"host_band_gap_eV": 2.76, "stable_charges": null, "transition_levels": [{"charges": "-2/-3", "above_valence_band_eV": null, "below_conduction_band_eV": null}, {"charges": "-3/-4", "above_valence_band_eV": 1.75, "below_conduction_band_eV": 1.0}], "formation_energy_with_fermi_level_at_valence_band_top_eV": {"-2": null, "-3": 7.66, "-4": 9.41}, "formation_energy_with_fermi_level_in_mid_gap_eV": 3.53, "growth_for_these_energies": {"favours_the_defect": "most", "chemical_potentials_from_elements_at_0_K_eV": {"Sn": -3.68}, "in_equilibrium_with": ["the phases into which the crystal would decompose, in its place", "O₂ gas at 1000 K and 1 bar", "solid CaSnO₃ from the Materials Project", "solid Ca₂SnO₄ from the Materials Project"]}, "opposite_growth": {"chemical_potentials_from_elements_at_0_K_eV": {"Sn": -3.53}, "in_equilibrium_with": ["the phases into which the crystal would decompose, in its place", "elemental Pt", "solid CaPtO₃ from the Materials Project", "solid CaSnO₃ from the Materials Project"], "adds_to_formation_energy_eV": 0.14}, "unpaired_electrons": {"-3": 1, "-4": 0}}, "structure": {"cell": {"a": 5.456, "b": 5.64, "c": 9.451, "beta": 124.56}, "sites": [["Ca", "4e", 0.2319, 0.0589, 0.7487], ["Pt", "2a", 0, 0, 0], ["Sn", "2d", 0.5, 0, 0.5], ["O", "4e", 0.1398, 0.2014, 0.4462], ["O", "4e", 0.245, 0.6999, 0.4441], ["O", "4e", 0.3537, 0.0382, 0.2471]], "relaxed_in": "r²SCAN", "starting_structure": "a calculated one from the Alexandria database"}, "ground_state": {"method": "r²SCAN", "program": "our DFT code", "energy_above_hull_meV_per_atom": 37, "magnetic_order": "none"}, "notes_on_the_results": {"notes": ["Aligned by the mean electrostatic potential, HSE06's valence-band top lies 0.91 eV below r²SCAN's, and its conduction-band bottom 0.26 eV above r²SCAN's, whose gap is 1.59 eV with the supercell's settings. These values leave out spin–orbit coupling, which narrows the ground state's gap by 0.09 eV. Unless it is said below, a deep level stays put while those edges move, so its depth changes by that edge's shift.", "The level (−2/−3) isn't given: a further hole may well be held like the one before it, but this method can't show how deeply. It isn't known whether the defect can turn positive. At a charge of −1 the hole has a wide orbital made of the band's own states, so that hole's energy is counted from the valence-band top, and moves with it from r²SCAN to HSE06.", "At a charge of −4, its 6 nearest O (at first 2.06 Å away) move about 0.1 Å outwards. At a charge of −3, with one unpaired electron, its 6 nearest O (at first 2.06 Å away) move about 0.1 Å outwards. At a charge of −1, with one unpaired electron, its 6 nearest O (at first 2.06 Å away) move about 0.1 Å outwards.", "These energies put the crystal 37 meV per atom above its competing phases of other formulas, so it is taken as level with them, which narrows the chemical potentials' range or fixes them.", "The following capture's numbers are only for information, and aren't settled, since its level may in truth be shallow. At a charge of −4 the defect can capture a hole from the valence-band top, which frees 1.75 eV. The atoms then move, by 0.7 amu^½ Å in mass-weighted distance, and give 0.21 eV to phonons, so the emission peaks at 1.54 eV. Of that relaxation, 0.15 eV is the correction for the cell's size, mostly for the ions' polarisation beyond it. The motion and its forces are only those within the cell. They relax too little within the cell for the phonons' energy to be told from noise, but by a classical estimate the band is 0.25 eV wide at half its height at 300 K. As it came, that energy is 51 meV, for a Huang–Rhys factor of 4.1, which is only for information. The two states' parabolas cross 2.8 eV up, which is the classical barrier to capture without light. Any error in HSE06's gap passes into these energies.", "These further numbers aren't settled. By r²SCAN's own states, at +2, 0, −1, −2, −3 and −4, (0/−1) lies 0.90 eV inside the valence band, (−2/−3) lies 0.36 eV inside the valence band and (−1/−3) lies 0.87 eV above the valence-band top. A carrier in a wide orbital is counted from its band edge there, and moves with it from r²SCAN to HSE06. The energy of so spread a hole depends on the cell. At its one k-point, the perfect crystal's highest filled level lies 0.15 eV below the valence-band top.", "Whether a charge more positive than −2 is stable isn't known, since that turns on an energy that this method can't give.", "These numbers aren't settled, and are only for information. The charges that came out stable are 0, −1, −3 and −4. With the Fermi level at the valence-band top, the formation energy came out at 10.22 eV at a charge of +2, 5.79 eV or less at 0, 5.92 eV at −1 and 7.41 eV or less at −2. A bound isn't a run's energy, but that of the next charge with a weakly bound carrier added. Counted from the valence-band top, the runs put the level (−1/−3) at 0.87 eV.", "O₂ is taken as no richer than at 1000 K and 1 bar, and all else is at 0 K. With the Fermi level less than 0.40 eV below the conduction-band bottom its energy is below zero, so it would form until it had pushed the Fermi level back.", "The size correction reaches 3.0 eV, so the energy at a charge of −3 and −4 is less sure. The depth of the level (−3/−4) is nearly all the valence-band top's move to HSE06's and the size correction, so it may in truth be shallow. In such a compound of Pt, HSE06's gap may be too wide as well as too narrow, and the levels' depths err with it. The edges' error also passes into the formation energies of charged states, and of those with a shallow or localised carrier."], "on_the_method": {"known_error": "This sort of defect wasn't checked systematically, but donors' levels deeper than 0.1 eV were 0.4 eV from measured ones on average, and anion vacancies' 0.6 eV; formation energies were 0.5 eV off for Schottky and Frenkel pairs, nearly all in halides, and a like calculation of neutral oxygen vacancies was 0.8 eV off."}}, "run_times": {"this_property": ["Our DFT code, r²SCAN single point (20 atoms, 36 k-points): 11 s on 4 vCPUs (AMD EPYC).", "Our DFT code, HSE06 single point with band energies (20 atoms, 40 k-points, bands at 2 k-points): 87 s on 16 vCPUs (AMD EPYC).", "Our DFT code, r²SCAN single point with band energies (20 atoms, 72 k-points, bands at 4 k-points): 14 s on 4 vCPUs (AMD EPYC).", "Our DFT code, r²SCAN DFPT Γ-point phonons, permittivity and Born charges with their ground state (20 atoms, 72 k-points, further k-points of its own for the field's response): 91 s on 16 vCPUs (AMD EPYC).", "pydefect, finite-size charge corrections, 49 runs: 2 to 4 s each on 4 vCPUs, summing to 1.9 min.", "Its runs, timed or not, include those on the perfect crystal, and any on an element, but not those behind its hull of competing phases."]}}